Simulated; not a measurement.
{"formula": "Eu3Cu2Zn2P4", "space_group": "P-3m1", "property": "magnetic moments under pressure", "method": {"name": "r²SCAN, from cells of slightly less and more volume with the shape and atoms relaxed, at 0 K", "program": "dft", "known_error": "In our tests of r²SCAN on three strongly magnetic metals, the net moment's fall with pressure was within 12% of the measured one in two of them, but three times too small in YFe₂, and in 29 crystals whose d ln m/d ln V was 1 or more, another meta-GGA found no magnetic order in half, and typically differed by a factor of two in the rest."}, "notes": ["The remaining notes are on the crystal's structure and ground state.", "r²SCAN puts Eu's filled 4f levels too high, which narrows the gap of a compound of divalent Eu or closes it, and its volume can be 5% too small.", "r²SCAN can choose the wrong magnetic order in a metal."], "caution": "The crystal's structure or ground state is in some doubt; see the notes after the results.", "values": {"log_moment_slope_with_log_volume": 0.02, "hydrostatic_bulk_modulus_GPa": 75.3}, "structure": {"cell": {"a": 4.045, "c": 15.14}, "sites": [["Eu", "1a", 0, 0, 0], ["Eu", "2c", 0, 0, 0.2715], ["Cu", "2d", "1/3", "2/3", 0.1361], ["Zn", "2d", "1/3", "2/3", 0.5608], ["P", "2d", "1/3", "2/3", 0.3947], ["P", "2d", "1/3", "2/3", 0.8637]], "relaxed_in": "r²SCAN", "starting_structure": "a measured one from the Crystallography Open Database"}, "ground_state": {"method": "r²SCAN", "program": "dft", "energy_above_hull_meV_per_atom": 0, "magnetic_order": "ferromagnetic", "kind_of_order_is_decided_in_this_method": false}, "notes_on_the_results": {"notes": ["With 2% less and more volume (steps of 0.02 in ln V), and the shape and atoms relaxed, in the same magnetic order, the pressure changes by +1.57 and −1.44 GPa, which is a bulk modulus of 75.3 GPa. Each 1% of volume changes a by 0.28% and c by 0.45%.", "The integral of the spin density's size, which is 1.97 μB per atom, changes by −0.04% when squeezed and by +0.04% when stretched, so d ln m/d ln V is 0.02. The net moment doesn't change.", "The remaining notes are on the crystal's structure and ground state.", "Its volume ends 5% smaller than in the measured structure from which it began, which is beyond the usual error.", "The magnetic order is undecided, since the lowest states are too close to rank with confidence."]}, "run_times": {"this_property": ["r²SCAN relaxation in a fixed cell, 7 runs (11 atoms, 576 k-points, spin-polarised): from 26 s (2 steps) to 45 s (3 steps) on 16 vCPUs (AMD EPYC), summing to 4.2 min."]}}